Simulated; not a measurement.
{"formula": "K2Zn2Be2Si3O11", "space_group": "Imma", "property": "phonon spectrum", "method": {"name": "harmonic phonons by finite displacements in r²SCAN", "program": "The DFT code for the forces and phonopy 4.13 for the interpolation, with our own scripts for the force constants and sums", "known_error": "In our tests of r²SCAN on insulators without moments, the highest optical frequency at Γ, without any longitudinal shift, was typically 1.3% from the measured one (91 crystals) and the entropy at 298 K 1.2% (62), with nine in ten within about 6 and 4%, but one soft polar mode was 30% too low."}, "notes": ["The force constants are from frozen waves at 5 distinct wavevectors, on a superlattice that is at least 13 Å across.", "The LO–TO splitting is from Born charges and ε∞ found by perturbation theory with r²SCAN.", "The optical frequencies at Γ are without the shift of the longitudinal modes.", "The sums over the modes are given whether or not the crystal survives to each temperature, and leave out anharmonicity and thermal expansion.", "An instability between the calculated wavevectors could be missed, as could a weak one to a uniform strain.", "The Debye temperature is that of a Debye spectrum with the same mean frequency, and can lie far from the usual one, which rests on the sound waves.", "The dispersion's lines are in the reciprocal axes of the conventional cell, and run from Γ up to the wave that doubles the primitive cell. A point with * is interpolated, which is least sure for the lowest branches, and can make a real mode imaginary. At ζ = 0 the longitudinal modes have their shift for that direction. Only the lowest and the highest modes are listed, and … stands for the rest.", "Wavevectors q are in the reciprocal axes of the conventional cell.", "The remaining notes are on the crystal's structure and ground state.", "The gap in r²SCAN is typically 20 to 30% too narrow, by our tests."], "structure": {"cell": {"a": 6.754, "b": 9.63, "c": 14.974}, "sites": [["K", "4e", 0, 0.25, 0.0507], ["K", "4e", 0, 0.25, 0.6377], ["Zn", "8g", 0.25, 0.0995, 0.25], ["Be", "8f", 0.3255, 0, 0], ["Si", "4e", 0, 0.25, 0.4022], ["Si", "8h", 0, 0.0901, 0.8657], ["O", "4e", 0, 0.25, 0.8259], ["O", "8h", 0, 0.0092, 0.2243], ["O", "8h", 0, 0.1115, 0.464], ["O", "8i", 0.1974, 0.25, 0.3391], ["O", "16j", 0.1995, 0.0652, 0.9209]], "relaxed_in": "r²SCAN", "starting_structure": "a measured one from the Crystallography Open Database"}, "values": {"has_imaginary_modes": false, "highest_frequency_cm-1": 1158, "optical_frequencies_at_gamma_cm-1": [50, 66, 79, 86, 94, 96, 106, 108, 112, 115, 116, 118, 118, 121, 122, 127, 127, 134, 137, 139, 145, 147, 155, 155, 161, 164, 164, 169, 173, 185, 200, 215, 225, 226, 228, 233, 246, 252, 253, 256, 260, 280, 286, 293, 293, 311, 319, 335, 340, 343, 352, 353, 353, 382, 390, 392, 400, 410, 428, 429, 431, 436, 453, 453, 459, 461, 461, 469, 495, 501, 503, 512, 512, 515, 525, 525, 539, 552, 563, 582, 595, 597, 600, 627, 657, 676, 706, 710, 725, 745, 759, 782, 790, 792, 799, 863, 873, 888, 899, 901, 911, 921, 925, 928, 951, 973, 984, 1000, 1020, 1040, 1042, 1056, 1057, 1079, 1084, 1100, 1101], "highest_longitudinal_frequency_at_gamma_cm-1": 1145, "frequencies_at_zone_boundary_cm-1": {"q = (0, 0, 1)": [47, 68, 73, 76, 76, 79, 82, 89, 99, 102, 106, 108, 111, 113, 113, 118, 120, 125, 126, 128, 129, 134, 135, 136, 139, 141, 155, 161, 164, 174, 175, 175, 201, 204, 206, 210, 223, 233, 240, 245, 245, 248, 260, 267, 289, 290, 293, 296, 305, 321, 323, 340, 347, 355, 364, 368, 371, 393, 395, 402, 422, 422, 424, 427, 437, 446, 458, 459, 462, 471, 471, 484, 498, 501, 503, 512, 512, 527, 537, 560, 563, 574, 577, 584, 595, 610, 653, 658, 691, 703, 706, 730, 735, 757, 783, 786, 795, 800, 871, 871, 888, 897, 900, 919, 921, 930, 951, 975, 978, 985, 986, 1034, 1040, 1041, 1042, 1079, 1085, 1097, 1110, 1119], "q = (0, 1/2, 1/2)": [56, 61, 70, 81, 81, 84, 84, 91, 94, 98, 99, 108, 110, 111, 112, 114, 118, 120, 121, 129, 135, 137, 138, 141, 143, 145, 156, 157, 161, 167, 178, 185, 191, 195, 199, 213, 235, 240, 242, 250, 251, 259, 266, 268, 270, 275, 293, 295, 317, 320, 332, 342, 343, 349, 358, 362, 383, 384, 395, 397, 406, 423, 427, 431, 442, 444, 452, 456, 466, 468, 484, 485, 505, 510, 514, 517, 521, 522, 533, 556, 557, 561, 574, 584, 600, 605, 639, 657, 698, 710, 717, 718, 751, 755, 788, 791, 792, 793, 869, 875, 888, 900, 907, 908, 918, 921, 951, 958, 982, 985, 1021, 1022, 1041, 1041, 1075, 1079, 1082, 1082, 1099, 1104], "q = (1/2, 0, 1/2)": [74, 76, 80, 86, 87, 90, 97, 98, 106, 108, 109, 109, 114, 114, 120, 124, 124, 126, 132, 133, 137, 138, 139, 146, 156, 159, 159, 160, 170, 173, 178, 180, 186, 193, 194, 204, 210, 220, 233, 239, 243, 244, 249, 257, 285, 288, 302, 302, 319, 319, 323, 332, 336, 360, 362, 373, 388, 389, 395, 400, 407, 421, 423, 429, 439, 447, 453, 454, 460, 474, 481, 491, 499, 502, 504, 506, 517, 520, 520, 536, 541, 590, 590, 592, 615, 618, 634, 662, 673, 690, 703, 706, 767, 770, 792, 793, 813, 836, 862, 869, 889, 897, 908, 910, 921, 928, 946, 966, 984, 994, 996, 1013, 1027, 1041, 1044, 1044, 1058, 1068, 1137, 1158], "q = (1/2, 1/2, 0)": [75, 75, 83, 83, 92, 92, 96, 96, 108, 108, 110, 110, 115, 115, 121, 121, 122, 122, 132, 132, 137, 137, 143, 143, 148, 148, 153, 153, 171, 171, 175, 175, 191, 191, 219, 219, 226, 226, 235, 235, 247, 247, 249, 249, 276, 276, 310, 310, 318, 318, 325, 325, 337, 337, 370, 370, 383, 383, 397, 397, 421, 421, 428, 428, 448, 448, 455, 455, 470, 470, 479, 479, 487, 487, 510, 510, 526, 526, 529, 529, 562, 562, 592, 592, 615, 615, 642, 642, 697, 697, 710, 710, 762, 762, 790, 790, 825, 825, 864, 864, 896, 896, 905, 905, 921, 921, 954, 954, 996, 996, 1003, 1003, 1039, 1039, 1043, 1043, 1062, 1062, 1146, 1146]}, "dispersion_cm-1": {"(ζ, 0, 0)": {"ζ = 0": [0, 0, 0, 50, 66, 79, 86, 95, 96, 107, 108, 112, 115, 118, 118, 120, 121, "…", 1057, 1079, 1100, 1101, 1145], "ζ = 1/2*": [70, 80, 82, 88, 93, 94, 94, 96, 97, 99, 107, 115, 115, 116, 118, "…", 1045, 1055, 1071, 1137, 1157], "ζ = 1": [47, 68, 73, 76, 76, 79, 81, 89, 99, 102, 106, 108, 111, 113, 113, "…", 1079, 1085, 1097, 1110, 1119]}, "(0, ζ, 0)": {"ζ = 0": [0, 0, 0, 50, 66, 79, 92, 94, 96, 107, 108, 115, 116, 118, 118, 119, 121, "…", 1070, 1079, 1084, 1100, 1101], "ζ = 1/2*": [54, 62, 66, 81, 83, 87, 87, 90, 93, 94, 107, 108, 109, 111, 112, "…", 1081, 1082, 1085, 1098, 1104], "ζ = 1": [47, 68, 73, 76, 76, 79, 81, 89, 99, 102, 106, 108, 111, 113, 113, "…", 1079, 1085, 1097, 1110, 1119]}, "(0, 0, ζ)": {"ζ = 0": [0, 0, 0, 50, 66, 79, 86, 94, 96, 107, 108, 112, 115, 116, 118, 118, 121, "…", 1079, 1084, 1100, 1101, 1125], "ζ = 1/2*": [43, 43, 53, 68, 74, 75, 82, 86, 97, 103, 105, 109, 110, 115, 116, "…", 1079, 1085, 1098, 1105, 1123], "ζ = 1": [47, 68, 73, 76, 76, 79, 81, 89, 99, 102, 106, 108, 111, 113, 113, "…", 1079, 1085, 1097, 1110, 1119]}}, "density_of_states": {"bin_width_cm-1": 100, "percent_of_modes": [7, 21, 11, 10, 11, 9, 4, 6, 4, 7, 6, 2]}, "mean_frequency_cm-1": 463, "mean_frequency_by_element_cm-1": {"K": 128, "Zn": 186, "Be": 657, "Si": 601, "O": 502}, "debye_temperature_of_the_mean_frequency_K": 889, "widest_gap_cm-1": 25, "branch_groups": [{"branches": 98, "range_cm-1": [0, 836], "kinetic_energy_percent": {"O": 52, "K": 12, "Zn": 12, "Si": 12, "Be": 11}}, {"branches": 22, "range_cm-1": [861, 1158], "kinetic_energy_percent": {"O": 67, "Si": 28}}], "zero_point_energy_meV_per_atom": 86.2, "vibrational_free_energy_meV_per_atom": {"50 K": 86, "100 K": 84, "200 K": 76, "298 K": 61, "600 K": -16, "1000 K": -171}, "vibrational_entropy_J_per_K_mol_atoms": {"50 K": 1.3, "100 K": 4.7, "200 K": 11.5, "298 K": 17.4, "600 K": 31.1, "1000 K": 42.7}, "isochoric_heat_capacity_J_per_K_mol_atoms": {"50 K": 3.0, "100 K": 7.1, "200 K": 12.9, "298 K": 16.7, "600 K": 21.8, "1000 K": 23.7}, "isochoric_specific_heat_at_298_K_J_per_g_K": 0.684, "mean_on_site_force_constant_N_per_m": {"K": 44, "Zn": 185, "Be": 251, "Si": 766, "O": 327}, "rms_displacement_along_one_axis_at_298_K_Å": {"K": 0.125, "Zn": 0.085, "Be": 0.082, "Si": 0.067, "O": 0.098}, "rms_displacement_along_one_axis_at_0_K_Å": {"K": 0.061, "Zn": 0.043, "Be": 0.06, "Si": 0.041, "O": 0.059}, "rms_displacement_by_axis_at_298_K_Å": {"K": {"a": 0.12, "b": 0.145, "c": 0.106}, "Zn": {"a": 0.077, "b": 0.079, "c": 0.099}, "Be": {"a": 0.073, "b": 0.084, "c": 0.088}, "Si": {"a": 0.068, "b": 0.065, "c": 0.069}, "O": {"a": 0.093, "b": 0.099, "c": 0.102}}}, "ground_state": {"method": "r²SCAN", "program": "dft", "energy_above_hull_meV_per_atom": 0, "magnetic_order": "none"}, "notes_on_the_results": {"notes": ["The zone's boundary is listed only where a wave doubles the cell. The softest mode there has 56% of its kinetic energy on O, 25% on K and 16% on Zn. O moves furthest."]}, "run_times": {"this_property": ["r²SCAN single point (40 atoms, 32 k-points): 22 s on 4 vCPUs (AMD EPYC).", "r²SCAN single point, 155 runs: from 12 s (40 atoms, 32 k-points) to 68 s (80 atoms, 16 k-points) on 16 vCPUs, summing to 60 min.", "r²SCAN DFPT permittivity and Born charges with their ground state (40 atoms, 24 k-points, further k-points of its own for the field's response): 24 s on 16 vCPUs (AMD EPYC).", "phonopy, phonon spectrum and thermal properties from given force constants (40 atoms): 14 s on 4 vCPUs (AMD EPYC).", "phonopy, phonon density of states from given force constants (40 atoms): 6 s on 4 vCPUs (AMD EPYC).", "phonopy, phonon dispersion from given force constants (40 atoms): 2 s on 4 vCPUs (AMD EPYC).", "Together these used 16 vCPU-hours."]}}